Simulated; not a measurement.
{"formula": "Zr6SnBi", "space_group": "Amm2", "property": "electric field gradients and quadrupole couplings", "method": {"name": "r²SCAN", "program": "dft", "known_error": "In our tests on 74 crystals, 83 quadrupole couplings of various elements lay typically 10% from the measured ones, and within 25% four times in five, though small ones can be far off."}, "notes": ["The gradients are for atoms at rest. Vzz is the tensor's principal value of largest size. A coupling is the size of eQVzz/h, for the isotope's tabulated quadrupole moment Q (Stone, IAEA, INDC(NDS)-0833, 2021, and for Bi arXiv:2503.19488). A site's number counts its element's sites in the structure's order. The gradients are calculated with harder PAW data than usual, which can change the gradients at elements other than Bi by about a tenth.", "Spin–orbit coupling is left out, which can move the gradients at and beside Sn and Bi. In our tests it moved some heavy elements' by next to nothing, and Bi's in Bi₂Se₃ by over half."], "caution": "Some of these results are doubtful; see the notes after them.", "structure": {"cell": {"a": 5.195, "b": 6.757, "c": 10.341}, "sites": [["Zr", "2a", 0, 0, 0], ["Zr", "2b", 0.5, 0, 0.2589], ["Zr", "4d", 0, 0.2305, 0.7269], ["Zr", "4e", 0.5, 0.2275, 0.5315], ["Sn", "2a", 0, 0, 0.4613], ["Bi", "2b", 0.5, 0, 0.7978]], "relaxed_in": "r²SCAN", "starting_structure": "a calculated one from the Alexandria database"}, "values": {"sites": {"Zr1": {"Vzz_1e21_V_per_m2": 1.25, "asymmetry": 0.89, "isotope": "91Zr", "quadrupole_coupling_size_MHz": 5.32, "highest_NQR_line_MHz": 1.43}, "Zr2": {"Vzz_1e21_V_per_m2": 6.33, "asymmetry": 0.12, "isotope": "91Zr", "quadrupole_coupling_size_MHz": 26.9, "highest_NQR_line_MHz": 8.06}, "Zr3": {"Vzz_1e21_V_per_m2": 4.7, "asymmetry": 0.39, "isotope": "91Zr", "quadrupole_coupling_size_MHz": 20.0, "highest_NQR_line_MHz": 5.84}, "Zr4": {"Vzz_1e21_V_per_m2": 9.23, "asymmetry": 0.1, "isotope": "91Zr", "quadrupole_coupling_size_MHz": 39.3, "highest_NQR_line_MHz": 11.8}, "Sn": {"Vzz_1e21_V_per_m2": 2.26, "asymmetry": 0.17}, "Bi": {"Vzz_1e21_V_per_m2": 8.05, "asymmetry": 0.2, "Vzz_axis": "along b (towards a neighbouring Zr)", "isotope": "209Bi", "quadrupole_coupling_size_MHz": 82.2, "highest_NQR_line_MHz": 13.7}}}, "ground_state": {"method": "r²SCAN", "program": "dft", "energy_above_hull_meV_per_atom": 36, "magnetic_order": "none"}, "notes_on_the_results": {"notes": ["By Löwdin's projections, Bi's p orbital along the axis of Vzz holds 1.21 electrons, and the two across it 1.23 each on average. These counts move charge from anions to cations, so they compare only between sites with like neighbours, and to about 0.03 electron. In our tests an imbalance of under 0.2 electron followed the gradient poorly.", "At Zr1, Zr2, Zr3, Zr4 and Sn, a coarser mesh of k-points may change the gradient by up to a quarter, or by 0.04 × 10²¹ V/m² where it is small.", "Where the asymmetry is near 1, Vzz's sign and axis say little."]}, "run_times": {"this_property": ["r²SCAN single point with electric field gradients, 2 runs (8 atoms, 800 eV cutoff): 41 s (1,008 k-points) and 76 s (2,112 k-points) on 16 vCPUs (AMD EPYC).", "r²SCAN single point (8 atoms, 480 k-points): 42 s on 4 vCPUs (AMD EPYC).", "Together these used 34 vCPU-minutes."]}}